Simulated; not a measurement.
{"formula": "Ag", "space_group": "Fm-3m", "property": "thermal expansion", "method": {"name": "the quasi-harmonic approximation to first order (Grüneisen's relation), by finite displacements in r²SCAN", "program": "The DFT code for the forces and stresses, with our own scripts for the phonons and their sums", "known_error": "In our test of r²SCAN on 24 metals, mostly elements, the mean coefficient near 300 K was typically 10% from the measured one, and nine in ten were within 27%."}, "notes": ["The phonons are frozen waves at 6 special wavevectors, in supercells of up to 6 atoms, with the crystal pulled and pushed by up to 0.8%.", "The modes and the stiffness are kept as at 0 K, so above 300 K a real crystal's coefficient usually rises further than these do.", "The full quasi-harmonic approximation, which lets the crystal soften as it swells, is no surer than the first order. Here it takes each frequency as a straight line in the strain, which raised its value by 1 to 8% in our test on seven cubic crystals.", "In our test, a finer set of wavevectors typically moved the Grüneisen parameter of a group of modes by under 0.1, but by up to 0.4, and its mean frequency by up to 6%.", "Left out are defects, melting and other changes of phase, and any anharmonicity beyond the modes' shift with strain.", "The electrons are smeared by 0.25 eV, which weakens any anomaly that comes from the Fermi surface.", "A mean coefficient is over the directions, and at one temperature unless a range is named. The bulk moduli are Reuss's bound. Those at 0 and 300 K are the static lattice's at those temperatures' volumes, so they have only the softening that comes from swelling. The modes are grouped by frequency, and their Grüneisen parameters are weighted by heat capacity. Those, the thermal pressures and any compliances are at the volume of 0 K with zero-point motion, and the mean coefficient is the thermal pressure over three times the modulus there."], "structure": {"cell": {"a": 4.105}, "sites": [["Ag", "4a", 0, 0, 0]], "relaxed_in": "r²SCAN", "starting_structure": "a measured one from the Crystallography Open Database"}, "values": {"mean_linear_expansion_at_300_K_1e-6_per_K": 20, "mean_linear_expansion_by_temperature_1e-6_per_K": {"100 K": 16.9, "200 K": 19.7, "300 K": 20, "400 K": 20, "500 K": 21, "700 K": 21, "1000 K": null, "1300 K": null}, "mean_linear_expansion_from_300_to_1000_K_1e-6_per_K": null, "fully_quasi_harmonic_expansion_at_300_K_1e-6_per_K": 24, "mean_gruneisen_parameter_at_300_K": 2.59, "mean_frequency_by_third_of_the_modes_cm-1": {"lowest": 69, "middle": 103, "highest": 143}, "gruneisen_parameter_by_third_of_the_modes": {"lowest": 2.4, "middle": 2.7, "highest": 2.8}, "part_of_mean_expansion_by_third_of_the_modes_1e-6_per_K": {"lowest": 6.2, "middle": 7.0, "highest": 7.1}, "thermal_pressure_at_300_K_MPa_per_K": 6.1, "zero_point_swelling_percent_of_volume": 0.48, "volume_at_300_K_Å3_per_atom": 17.63, "density_at_300_K_g_per_cm3": 10.16, "static_bulk_modulus_GPa": 103, "bulk_modulus_at_0_K_GPa": 100, "bulk_modulus_at_300_K_GPa": 93, "heat_capacity_at_constant_pressure_at_300_K_J_per_K_mol_atoms": 25.8, "specific_heat_at_300_K_J_per_g_K": 0.239, "electrons_part_of_heat_capacity_J_per_K_mol_atoms": 0.2}, "measured": ["The measured bulk modulus is 104 GPa, at 300 K, by ultrasonic pulse-echo, on a single crystal (Chang and Himmel, UCRL-16697, 1966).", "The measured heat capacity is 25.35 J/(K·mol of atoms), at 298.2 K (quoted by Smith and Fickett, Journal of Research of the National Institute of Standards and Technology, 1995).", "The measured linear thermal expansion is 19.2 × 10⁻⁶/K, at 293 K, from a compilation of the literature (assessed by Corruccini and Gniewek, NBS Monograph 29, 1961).", "The measured Grüneisen parameter is 2.34, at about 298 K, from expansion, elasticity and heat capacity (assessed by Hofmeister, Materials, 2021).", "Measured: Grüneisen parameter 2.4 (close-packed).", "Measured: Grüneisen parameter 2.5 (298 K, thermal expansion).", "Measured: Grüneisen parameter 2.4 (fcc, 298 K, from expansion, compressibility and heat capacity).", "Measured: bulk modulus 103.8 GPa (300 K, adiabatic).", "Measured: bulk modulus 103.6 GPa (single crystal, from (C11+2C12)/3, ultrasonic).", "Measured: density 10.5 g/cm³ (pure).", "Measured: heat capacity 25.3 J/(mol K) (bulk).", "Measured: heat capacity 25.2 J/(mol K), or 25.2 J/(K·mol of atoms) (fcc, 293 K).", "Measured: heat capacity 25.2 J/(mol K) (293 K, purest).", "Measured: linear thermal expansion coefficient 19 10⁻⁶/K (>99% pure).", "Measured: linear thermal expansion coefficient 19.5 10⁻⁶/K (273 to 373 K, mean, from total elongation 0-100 °C).", "Measured: linear thermal expansion coefficient 18.9 10⁻⁶/K (fcc, 298 K).", "Measured: volume 17.06 Å³/atom (diffraction).", "Measured: volume 16.87 Å³/atom (diffraction)."], "ground_state": {"method": "r²SCAN", "program": "dft", "energy_above_hull_meV_per_atom": 0, "magnetic_order": "none"}, "notes_on_the_results": {"notes": ["The wavevectors were chosen by the learned potentials PET-OMAD and PET-MAD, which give 15.8 and 16.3 × 10⁻⁶/K for the mean coefficient, on structures that the potentials relaxed and DFT didn't. In our tests such a set typically missed a denser one's mean coefficient by 1%, and one time in ten by 4%.", "By 1000 K its mean length has changed by over 1.7%, beyond which this first-order theory isn't trusted. At face value, and if the crystal stays solid, its mean coefficients in 10⁻⁶/K are 20.7 at 1000 K, 20.7 at 1300 K and an average of 20.6 from 300 to 1000 K, none of which is counted as a result.", "No mode at these wavevectors has a negative Grüneisen parameter.", "In DFT the crystal passes our test of stability at the wavevectors that give these numbers, near the volume that zero-point motion gives it. It is stable throughout the zone in the learned potentials PET-OMAD, PET-MAD and PET-OMat, on structures that the potentials relaxed and DFT didn't.", "A separate calculation of its harmonic spectrum, by frozen waves, found no imaginary mode at its own wavevectors."]}, "run_times": {"this_property": ["The learned potential PET-OMAD, relaxation, and quasi-harmonic phonons in supercells (1-atom unit cell): 22 s on 4 vCPUs (Intel Xeon).", "The learned potential PET-MAD, relaxation, and quasi-harmonic phonons in supercells (1-atom unit cell): 23 s on 4 vCPUs (Intel Xeon).", "The learned potential PET-OMat, relaxation, and quasi-harmonic phonons in supercells (1-atom unit cell): 19 s on 4 vCPUs (Intel Xeon).", "r²SCAN single point, 18 runs: from 2 s (1 atom, 23×23×23 k-mesh) to 51 s (6 atoms, 280 k-points) on 4 vCPUs, summing to 7.6 min.", "Together these used 35 vCPU-minutes."]}}